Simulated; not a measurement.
{"formula": "Al2O3", "space_group": "R-3c", "property": "point defect", "of": {"defect": "La on Al's site"}, "method": {"name": "r²SCAN supercell at one k-point, searched from several starting structures in PBEsol, corrected for its size, and set against HSE06's band edges, with the energies of the states that are stable or nearly so from a larger supercell of 190 atoms", "program": "VASP 6.6.1, with our DFT code for the band edges and the permittivity, and pydefect 0.10.1 for the correction", "known_error": "This sort of defect wasn't checked systematically, but donors' levels deeper than 0.1 eV were 0.4 eV from measured ones on average, and anion vacancies' 0.6 eV, and localised holes were up to 0.8 eV too deep; formation energies were 0.5 eV off for Schottky and Frenkel pairs, nearly all in halides, and a like calculation of neutral oxygen vacancies was 0.8 eV off; those tests had no larger supercell."}, "notes": ["Charges from +4 to −2 were calculated, in a supercell of 80 atoms whose images lie 9.5 Å apart. There, at one mean-value k-point, away from Γ, VASP relaxed 37 defect structures with PBEsol, and then, with r²SCAN, the best at each charge that the defect held. A relaxation stops, often at its first step in the second functional, once it is predicted to gain under 4 meV more in the first or 8 meV in the second, and that gain is counted. One that runs out of steps may have up to 50 meV left. The size correction (after Kumagai and Oba) uses a static permittivity of 9.3 to 11.3 by axis.", "Where La has a partly filled d or f shell, its levels are less sure, since r²SCAN misplaces such a shell.", "O₂ is taken as no richer than at 1000 K and 1 bar, and all else is at 0 K.", "An electron that might trap itself beside it wasn't sought. Only the nearest neighbours are listed, so longer bonds may be left out. HSE06 often makes so wide a gap too narrow, by a few tenths of an eV or, in the widest, by over 2 eV, so levels may lie further from one edge or both than is given, and one just inside the true gap may be missed. The edges' error also passes into the formation energies of charged states, and of those with a shallow or localised carrier.", "The remaining notes are on the crystal's structure and ground state.", "The gap in r²SCAN is typically 20 to 30% too narrow, by our tests."], "caution": "Some of these results are doubtful; see the notes after them.", "structure": {"cell": {"a": 4.759, "c": 12.995}, "sites": [["Al", "12c", 0, 0, 0.1481], ["O", "18e", 0.3064, 0, 0.25]], "relaxed_in": "r²SCAN", "starting_structure": "a measured one from the Crystallography Open Database"}, "values": {"host_band_gap_eV": 8.09, "stable_charges": [1, 0], "transition_levels": [{"charges": "+1/0", "above_valence_band_eV": 1.5, "below_conduction_band_eV": 6.59, "kind": "hole localised at the defect"}], "formation_energy_with_fermi_level_at_valence_band_top_eV": {"+1": 3.45, "0": 4.95}, "formation_energy_with_fermi_level_in_mid_gap_eV": 4.95, "growth_for_these_energies": {"favours_the_defect": "most", "chemical_potentials_from_elements_at_0_K_eV": {"La": -1.64, "Al": -0.09}, "in_equilibrium_with": ["solid LaAlO₃ from the Materials Project"]}, "unpaired_electrons": {"+1": 1, "0": 0}, "capture_of_a_carrier": {"charge_before": 1, "captures": "electron", "zero_phonon_line_eV": 6.59, "relaxation_energy_eV": 1.49, "mean_phonon_energy_meV": 89, "huang_rhys_factor": 16.7, "classical_barrier_to_nonradiative_capture_eV": 4.38, "emission_peak_if_radiative_eV": 5.1, "emission_width_at_300_K_eV": 0.89}}, "ground_state": {"method": "r²SCAN", "program": "our DFT code", "energy_above_hull_meV_per_atom": 0, "magnetic_order": "none"}, "notes_on_the_results": {"notes": ["Aligned by the mean electrostatic potential, HSE06's valence-band top lies 0.89 eV below r²SCAN's, and its conduction-band bottom 0.05 eV above r²SCAN's, whose gap is 7.16 eV with the supercell's settings. Unless it is said below, a deep level stays put while those edges move, so its depth changes by that edge's shift.", "With r²SCAN, VASP also relaxed the states that are stable or nearly so in a larger supercell, of 190 atoms whose images lie 12.7 Å apart, and corrected them likewise. That changed their energies by +0.12 eV at +1 with the hole trapped, +0.10 eV at +1 with the hole trapped in another way and −0.19 eV at 0. The results include those changes, while the structures, the relaxation that follows a capture and any other state's energy are the first cell's. Counting from the valence-band top, the first cell alone gave (+1/0) at 1.81 eV. A still larger cell might move (+1/0) and the formation energy by up to as much again, either way.", "At the level (+1/0) the hole is localised on a pair of O that were 2.26 Å apart. Its energy is taken from the orbital that it empties, in the distorted cell with that orbital filled, since r²SCAN would spread it out, and moves with the valence-band top from r²SCAN to HSE06.", "At a charge of 0, it has 6 O at 2.13 to 2.50 Å, where Al had 6 O at 1.86 to 1.97 Å, and lies 0.6 Å off the site. At a charge of +1 the defect has the localised hole. It is shared by two O, which close from 2.26 to 2.08 Å and hold 45% and 34% of its orbital.", "At a charge of +1 the defect can capture an electron from the conduction-band bottom, which frees 6.59 eV. The atoms then move, by 1.6 amu^½ Å in mass-weighted distance, and give 1.49 eV to phonons, so the emission peaks at 5.10 eV. Of that relaxation, 0.49 eV is the correction for the cell's size, mostly for the ions' polarisation beyond it. The motion and its forces are only those within the cell. By the forces that set off that motion, the phonons' mean energy is 89 meV, and so the Huang–Rhys factor is 17. That makes the band 0.86 eV wide at half its height in the cold, and 0.89 eV at 300 K. The two states' parabolas cross 4.4 eV up, which is the classical barrier to capture without light. Any error in HSE06's gap passes into these energies. Stiff modes rule the phonons' mean energy, so the Huang–Rhys factor is a lower bound. In our tests in GaN, this method's emission peaks were 0.15 to 0.9 eV too low.", "By this method a hole also traps itself in the perfect crystal, by 0.81 eV, so no more than the rest of its depth binds it to the defect.", "With the Fermi level at the valence-band top, the formation energy is 14.20 eV at a charge of −1. By these runs that charge is never stable, and in a larger cell the defect may not keep it."]}, "run_times": {"this_property": ["Our DFT code, r²SCAN single point (10 atoms, 100 k-points): 6 s on 4 vCPUs (Intel Xeon).", "Our DFT code, HSE06 single point with band energies (10 atoms, 4×4×4 k-mesh, bands at 1 k-point): 9 s on 16 vCPUs (AMD EPYC).", "Our DFT code, r²SCAN single point with band energies (10 atoms, 6×6×6 k-mesh, bands at 4 k-points): 5 s on 4 vCPUs (Intel Xeon).", "Our DFT code, r²SCAN DFPT Γ-point phonons, permittivity and Born charges with their ground state (10 atoms, 100 k-points, 100-point k-mesh for the density and further k-points of its own for the field's response): 9 s on 16 vCPUs (AMD EPYC).", "pydefect, finite-size charge corrections, 51 runs: 2 to 4 s each on 4 vCPUs, summing to 2.0 min.", "Its runs, timed or not, include those on the perfect crystal, and any on an element, but not those behind its hull of competing phases."]}}